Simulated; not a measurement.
{"what": "The passage of one Bi atom through monolayer 1T-HfSe₂ with two Se vacancies, one in each face and as close as they can be.", "series": ["Metals through monolayer 1T-HfSe₂ with two Se vacancies, one in each face and as close as they can be (the metal changes)", "Bi through openings in monolayer 1T-HfSe₂ (the opening changes)", "Bi through sheets with two chalcogen vacancies, one in each face and as close as they can be (the sheet changes)"], "method": "Plane-wave PAW DFT in our DFT code, with a smooth cutoff about 450 eV, Gaussian smearing of 0.01 eV, a dipole correction and a search for lower electronic states at each minimum and top. Structures, and every value that names no other method, are from r²SCAN+rVV10 on Γ alone, at its own lattice constant. The values of HSE06+rVV10, rev-vdW-DF2, RPBE are single points at those structures, and not their own minima or saddles. HSE06's rVV10 has our DFT code's own fitted damping. RPBE has no dispersion. Each value under energies includes the change that r²SCAN+rVV10 gave on a Γ-centred 3×3 k-mesh. The periodic cell is neutral, with one guest, and the sheet free-standing, with no substrate, metal film or field. Energies are static, with no zero-point or thermal terms, and with collinear spin and no spin–orbit coupling.", "search": "The learned potential PET-MAD-S 1.6 proposed the structures: it dropped the atom on up to ten spots of each face (or of one, where they're alike) and put it at 16 random places in the sheet, all within 3.5 Å of the defect's middle, and relaxed 10 ways through, of which 2 had their minima relaxed in DFT. The minima and tops given here were then relaxed in r²SCAN+rVV10, with every atom free and the cell fixed, the tops by a climbing elastic band. The atom was also dropped into the widest channel in r²SCAN+rVV10 itself. The path is the lowest over all those hops, which may be joined through copies by symmetry. Hops that looked far lower than the highest weren't climbed. No path was tried on which the atom stays behind in place of one of the sheet's, so a lower route may exist.", "lab_check": "The barriers are unchecked, as we found no measured one for a metal's passage through a known opening. Against related measurements, mostly on supported sheets or bulk crystals, r²SCAN+rVV10 missed two of our marks. Taking a top under the free atom's energy plus 0.3 eV as passable, it gave 4 of 5 reported outcomes (3 of them inferred with DFT's help), but not the only one that was blocked, Au at bilayer silica. For K on graphene it gave a binding 46% (0.46 eV) stronger, and a height just over 7% lower, than those on graphite, against marks of 25% and 7%. It met our marks on 6 bond lengths in graphene's holes (1.2% off on average; 4 are EXAFS fits of N-doped carbon powders) and on adatoms' sites and magnetism (5 of 6 right, but not Co's site).", "known_errors": "The search can miss a lower path or minimum. A second one, with other random starts and twice the effort, moved 5 of 58 random cases' barriers by over 0.1 eV: one down by 0.4 eV (53%), and four up by 8 to 14%. Another learned potential led DFT to a barrier over 0.1 eV lower in 2 of 27 (by 4 to 5%), and to such a deeper minimum in 1 of 28 (by 7% of its binding). Cells about twice as large moved 10 barriers by 0.05 eV on average (1.5% of their mean, but 45% of the smallest), and their binding energies by up to 7%, though the cases that depend most on the k-mesh weren't among them. In 4 cases VASP, on the same structures, differed by up to 0.02 eV in the barrier (at most 8%) and up to 0.13 eV in the binding energy (29% of that one).", "definitions": "A minimum counts if the guest has pulled none of the sheet's atoms from its place and lies within 4.3 Å of the defect's axis, or else only where no other was found. A landing is the lowest such one that an atom dropped from that side relaxed into, which can lie within the sheet, or at which the proposed paths stopped at over 2.1 Å from the middle on that side, if the way from there has the same top. A barrier is the path's top over that landing, so it leaves out the energy to get away again afterwards. The binding energy is the free atom's and the empty sheet's, less that of the deepest minimum that counts, which needn't lie on the path. A height is over the sheet's middle plane, as that lies about the atom. The solid metal is rhombohedral Bi.", "doubts": ["Some of these results are doubtful; see the notes after them."], "empty_sheet": {"cell": "Hf16Se30", "unstrained_lattice_constant_A": 3.755, "faces_are_alike": true, "widest_straight_channel_radius_to_the_nuclei_A": 2.28, "cell_moment_muB": {"r²SCAN+rVV10": 2.0, "HSE06+rVV10": 2.0, "rev-vdW-DF2": 2.0, "RPBE": 2.0}, "about_the_moments": "On the finer k-mesh r²SCAN+rVV10 gives the cell 1.78 μB, so these moments, and the splitting of any levels, come partly from the coarser one.", "highest_filled_and_lowest_empty_level_from_the_upper_vacuum_eV": {"r²SCAN+rVV10": [-4.89, -4.8], "HSE06+rVV10": [-4.94, -4.68]}, "about": "This is the lowest form that was found from starts near the plain cut. One whose atoms have hopped to other sites could be lower.", "largest_move_as_the_opening_relaxed_A": 0.4}, "free_atom_moment_muB": {"r²SCAN+rVV10": 3.0, "HSE06+rVV10": 3.0, "rev-vdW-DF2": 3.0, "RPBE": 3.0}, "outcome": "In r²SCAN+rVV10 the opening holds the atom 3.6 eV more tightly than the perfect sheet does, so getting away costs more than passing.", "energies": {"barrier_from_above_eV": {"r²SCAN+rVV10": 1.79, "HSE06+rVV10": 1.75, "rev-vdW-DF2": 1.4, "RPBE": 1.55}, "binding_energy_eV": {"r²SCAN+rVV10": 3.88, "HSE06+rVV10": 4.27, "rev-vdW-DF2": 3.73, "RPBE": 2.81}, "top_over_the_free_atom_eV": {"r²SCAN+rVV10": -2.09, "HSE06+rVV10": -2.52, "rev-vdW-DF2": -2.33, "RPBE": -1.26}, "deepest_minimum_over_the_solid_metal_eV": {"r²SCAN+rVV10": -1.34}, "top_over_the_solid_metal_eV": {"r²SCAN+rVV10": 0.45}, "deepest_minimum_over_an_adatom_on_the_perfect_sheet_eV": {"r²SCAN+rVV10": -3.62, "HSE06+rVV10": -3.95, "rev-vdW-DF2": -3.18, "RPBE": -2.8}, "top_over_an_adatom_on_the_perfect_sheet_eV": {"r²SCAN+rVV10": -1.83, "HSE06+rVV10": -2.2, "rev-vdW-DF2": -1.78, "RPBE": -1.25}}, "agreement": {"barrier_from_above": "The 4 functionals span 0.39 eV (22% of r²SCAN+rVV10's value), and agree on the sign.", "binding_energy": "The 4 functionals span 1.46 eV (38% of r²SCAN+rVV10's value), and agree on the sign.", "top_over_the_free_atom": "The 4 functionals span 1.26 eV (60% of r²SCAN+rVV10's value), and agree on the sign."}, "rates": {"about": "log₁₀ of the passages a second of an atom at the upper landing, by Arrhenius's law with an assumed, and not calculated, attempt frequency of 10¹³ per second. It leaves out getting away on the far side, and the atom's leaving by easier ways.", "at_100_C": {"r²SCAN+rVV10": -11.2, "HSE06+rVV10": -10.6, "rev-vdW-DF2": -5.9, "RPBE": -7.9, "spread_in_decades": 5.3}, "at_400_C": {"r²SCAN+rVV10": -0.4, "HSE06+rVV10": -0.1, "rev-vdW-DF2": 2.5, "RPBE": 1.4, "spread_in_decades": 2.9}}, "landing_from_above": {"height_A": 1.96, "nearest_neighbours_A": {"Hf": [2.88, 2.9, 2.9]}, "guest_hirshfeld_moment_muB": 0.0, "guest_bader_charge_e": -0.94, "largest_move_of_a_sheet_atom_A": 0.59, "cell_moment_muB": {"r²SCAN+rVV10": 1.0, "HSE06+rVV10": 1.0, "rev-vdW-DF2": 1.0, "RPBE": 1.0}, "about_the_moments": "On the finer k-mesh r²SCAN+rVV10 gives the cell 0.78 μB, so these moments, and the splitting of any levels, come partly from the coarser one.", "highest_filled_and_lowest_empty_level_from_the_upper_vacuum_eV": {"r²SCAN+rVV10": [-5.03, -4.87], "HSE06+rVV10": [-5.08, -4.76]}}, "top_of_the_path": {"height_A": -0.0, "nearest_neighbours_A": {"Hf": [2.7, 2.7, 3.42, 3.42]}, "guest_hirshfeld_moment_muB": 0.0, "guest_bader_charge_e": -0.48, "largest_move_of_a_sheet_atom_A": 0.65, "cell_moment_muB": {"r²SCAN+rVV10": 1.0, "HSE06+rVV10": 1.0, "rev-vdW-DF2": 1.0, "RPBE": 1.0}, "about_the_moments": "On the finer k-mesh r²SCAN+rVV10 gives the cell 0.78 μB, so these moments, and the splitting of any levels, come partly from the coarser one.", "highest_filled_and_lowest_empty_level_from_the_upper_vacuum_eV": {"r²SCAN+rVV10": [-5.01, -4.9], "HSE06+rVV10": [-5.06, -4.77]}, "energy_of_bending_the_sheet_alone_eV": 1.11}, "path": {"about": "From above to below, in r²SCAN+rVV10, without the finer mesh. Energies count from the landing from above, and the images' include the smearing's entropy.", "steps": [{"minimum_eV": 0.0, "height_A": 1.96, "nearest_neighbours_A": {"Hf": [2.88, 2.9, 2.9]}}, {"hop": "climbed", "top_eV": 1.13, "images_height_A": [1.96, 1.7, 1.16, 0.56, -0.0, -0.67, -1.2, -1.75, -1.96], "images_eV": [0.0, 0.25, 0.77, 1.02, 1.13, 0.98, 0.76, 0.18, 0.0], "images_cell_moment_muB": [1.0, 1.0, 1.0, 1.0, 1.0, 1.0, 1.0, 1.0, 1.0]}, {"minimum_eV": 0.0, "height_A": -1.96, "nearest_neighbours_A": {"Hf": [2.88, 2.9, 2.9]}}], "crosses_this_far_from_the_axis_A": 0.0}, "structures": {"about": "Cartesian positions in Å, from r²SCAN+rVV10, of the guest and of 24 of the sheet's atoms about its way.", "cell": [[15.019, 0.0, 0.0], [-7.51, 13.007, 0.0], [0.0, 0.0, 17.0]], "empty": ["Hf -1.10 1.91 0.00", "Hf -2.87 4.96 0.00", "Se -0.92 3.84 1.60", "Se -2.86 2.72 -1.60", "Hf 2.87 -4.96 0.00", "Hf 1.10 -1.91 0.00", "Se 2.86 -2.72 1.60", "Se 0.92 -3.84 -1.60", "Hf 3.10 1.79 -0.24", "Se 4.64 0.57 1.47", "Se 2.68 -0.51 -1.49", "Hf 0.95 4.90 -0.06", "Se 2.81 3.73 1.47", "Se 0.90 2.58 -1.49", "Hf 4.72 -1.63 -0.06", "Se 4.85 2.80 -1.69", "Se -4.85 -2.80 1.69", "Hf -4.72 1.63 0.06", "Se -2.68 0.51 1.49", "Se -4.64 -0.57 -1.47", "Hf -0.95 -4.90 0.06", "Hf -3.10 -1.79 0.24", "Se -0.90 -2.58 1.49", "Se -2.81 -3.73 -1.48"], "landing_from_above": ["Bi 0.90 0.52 2.13", "Hf -0.92 1.94 0.38", "Hf -2.85 4.92 -0.10", "Se -0.96 4.06 1.71", "Se -2.70 2.63 -1.48", "Hf 2.84 -4.93 -0.10", "Hf 1.22 -1.77 0.39", "Se 3.04 -2.86 1.71", "Se 0.93 -3.65 -1.48", "Hf 2.73 1.58 0.17", "Se 4.78 0.51 1.57", "Se 2.71 -0.57 -1.41", "Hf 0.99 4.92 -0.03", "Se 2.83 3.88 1.57", "Se 0.86 2.63 -1.41", "Hf 4.76 -1.61 -0.03", "Se 4.64 2.68 -1.54", "Se -4.87 -2.81 1.65", "Hf -4.71 1.63 -0.02", "Se -2.81 0.49 1.52", "Se -4.61 -0.59 -1.53", "Hf -0.94 -4.89 -0.02", "Hf -3.10 -1.79 0.26", "Se -0.98 -2.67 1.52", "Se -2.81 -3.70 -1.53"], "top_of_the_path": ["Bi 0.00 0.00 0.00", "Hf -1.20 2.38 -0.43", "Hf -2.92 5.08 -0.10", "Se -0.93 3.97 1.48", "Se -3.13 2.94 -1.92", "Hf 2.92 -5.08 0.10", "Hf 1.20 -2.38 0.44", "Se 3.13 -2.94 1.92", "Se 0.93 -3.97 -1.48", "Hf 2.93 1.74 -0.21", "Se 4.56 0.60 1.53", "Se 2.61 -0.71 -1.30", "Hf 0.96 5.02 -0.12", "Se 2.72 3.72 1.46", "Se 1.00 2.89 -1.75", "Hf 4.72 -1.67 0.14", "Se 4.74 2.71 -1.66", "Se -4.74 -2.71 1.66", "Hf -4.72 1.67 -0.14", "Se -2.61 0.71 1.31", "Se -4.56 -0.60 -1.53", "Hf -0.96 -5.02 0.12", "Hf -2.93 -1.74 0.21", "Se -1.00 -2.89 1.75", "Se -2.72 -3.72 -1.46"]}, "notes_on_the_results": {"doubts": ["The finer k-mesh moved r²SCAN+rVV10's binding energy from 3.25 to 3.88 eV, so it probably depends on the cell's size too. On that mesh the guest leaves a band partly filled, which at this coverage costs an energy that a lone atom wouldn't pay.", "The finer k-mesh moved r²SCAN+rVV10's barrier from 1.13 to 1.79 eV, so it probably depends on the cell's size too. On that mesh the guest leaves a band partly filled, which at this coverage costs an energy that a lone atom wouldn't pay."]}, "run_times": ["relaxation with r²SCAN+rVV10 in our DFT code (3 atoms): 8 s on 8 vCPUs (AMD EPYC).", "starting structures, relaxed by the learned potential PET-MAD-S 1.6 (46 atoms): 51 s on 4 vCPUs (AMD EPYC).", "r²SCAN+rVV10 relaxations in our DFT code, with searches for lower electronic states, 19 runs (46 to 47 atoms): 120 to 1,202 s each on 16 vCPUs (AMD EPYC, Intel Xeon).", "a search for resting places and paths, by the learned potential PET-MAD-S 1.6 (47 atoms): 578 s on 8 vCPUs (AMD EPYC).", "r²SCAN+rVV10 climbing elastic band in our DFT code, with a search for lower electronic states at its top, 2 runs (47 atoms): 995 to 1,306 s each on 16 vCPUs (AMD EPYC).", "single points in our DFT code, with searches for lower electronic states, by r²SCAN+rVV10, rev-vdW-DF2, RPBE, 4 runs (1 to 47 atoms): 51 to 1,140 s each on 16 vCPUs (AMD EPYC).", "HSE06+rVV10 single point in our DFT code, started from r²SCAN+rVV10's, with searches for lower electronic states, 2 runs (47 atoms): 41 to 47 s each on one H100.", "single points in our DFT code, with searches for lower electronic states, by r²SCAN+rVV10 (46 atoms): 64 s on 16 vCPUs (AMD EPYC).", "HSE06+rVV10 single point in our DFT code, started from r²SCAN+rVV10's, with searches for lower electronic states, 2 runs (1 to 46 atoms): 17 to 49 s each on one H200.", "r²SCAN+rVV10 relaxation of the solid metal in our DFT code (2 atoms): 22 s on 8 vCPUs (AMD EPYC)."]}